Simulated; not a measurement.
{"formula": "VRhIr6", "space_group": "P4/mmm", "property": "orbital make-up of the electronic states", "method": {"name": "r²SCAN, with Löwdin's projections of the states", "program": "our DFT code", "known_error": "In our tests on 61 crystals, our DFT code and VASP agreed within 0.05 eV on a centre and 1 point on a share nine times in ten, but another choice of orbitals often changes a share by 10 to 60% of itself, and typically moves a centre by 0.1 eV, or by 0.3 for an early metal's d and 0.7 for a metal's p."}, "notes": ["Our DFT code projects the states on free atoms' orbitals, made orthogonal by Löwdin's method, and our own script averages over energy, so counts and shares are approximate.", "A shell's centre is the mean energy of the middle 80% of its filled states, over all its element's atoms, and its marks are the means around their 10% and 90% points. Its count includes its share of the bonds, so a formally empty shell has one too.", "Energies are from the Fermi level, and states are counted down to −12 eV, or −17 for V 3d. A shell may have gaps between its marks, so its centre is a mean and needn't be a level. Weight in a distant band can pull a mark far out, and the centre too.", "Densities of states are of both spins, and are converged to about 5%, except beside narrow peaks and in dips. Those at the Fermi level are averaged over about 0.1 eV, so beside a steep edge they take in its tail.", "The rest of the states lies in shells that aren't named, such as most elements' outer s, or in no orbital, as between the atoms. Most metals' empty p shells aren't projected on, so their neighbours' counts and shares take in part of that weight.", "These states are calculated without spin–orbit coupling, which would split Ir 5d."], "values": {"filled_shells": {"V 3d": {"electrons_per_atom": 3.8, "centre_eV": -2.59, "lower_mark_eV": -6.0, "upper_mark_eV": -0.5}, "Rh 4d": {"electrons_per_atom": 8.2, "centre_eV": -3.31, "lower_mark_eV": -6.3, "upper_mark_eV": -0.7}, "Ir 5d": {"electrons_per_atom": 7.8, "centre_eV": -3.79, "lower_mark_eV": -6.5, "upper_mark_eV": -1.0}}, "states_at_the_fermi_level_per_eV_per_atom": 0.86, "mean_states_per_eV_per_atom_in_ranges_from_the_fermi_level": {"−1.5 to 0 eV": 0.96, "−0.3 to 0 eV": 0.88, "0 to 0.3 eV": 0.92, "0 to 1.5 eV": 0.99}, "shares_at_the_fermi_level_percent": {"Ir 5d": 64, "Rh 4d": 19, "V 3d": 10, "the rest": 6}, "states_at_the_fermi_level_per_eV_per_atom_of_its_element": {"V 3d": 0.7, "Rh 4d": 1.33, "Ir 5d": 0.74}}, "structure": {"cell": {"a": 3.821, "c": 7.643}, "sites": [["V", "1a", 0, 0, 0], ["Rh", "1b", 0, 0, 0.5], ["Ir", "1c", 0.5, 0.5, 0], ["Ir", "1d", 0.5, 0.5, 0.5], ["Ir", "4i", 0, 0.5, 0.2454]], "relaxed_in": "r²SCAN", "starting_structure": "a calculated one from the Alexandria database"}, "ground_state": {"method": "r²SCAN", "program": "our DFT code", "energy_above_hull_meV_per_atom": 25, "magnetic_order": "none"}, "notes_on_the_results": {"notes": ["Within 1.5 eV of the Fermi level the density of states, per eV and atom and averaged over about 0.1 eV, is highest (1.32) at +1.45 eV. Within 1.5 eV of the Fermi level it is lowest (0.74) at +0.40 eV."]}, "run_times": {"this_property": ["Our DFT code, r²SCAN single point with density of states (8 atoms, 405 k-points, 2,601-point k-mesh for the density of states): 43 s on 4 vCPUs (AMD EPYC)."]}}